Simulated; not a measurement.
{"formula": "C12H9BrN4O", "space_group": "P-1", "property": "Bader charges", "method": {"name": "r²SCAN+rVV10, with Bader's analysis of the density", "program": "our DFT code", "known_error": "In our tests on over 100 crystals, our DFT code's and VASP's mean charges of an element differed by 0.01 e in the median, and by about 0.3 e at most, in perchlorates, where our DFT code's match a calculation with all the electrons."}, "notes": ["Sites are numbered by element in the order of the structure's list, and are given only where an element's atoms differ by 0.05 e or more.", "A Bader charge is not an oxidation state: in a salt it's usually smaller, and in an alloy it also counts how the atoms share the space.", "Our own script averages the atoms' charges, and gives any maximum of the density on a bond between two like atoms of a non-metal or metalloid to those atoms.", "The remaining notes are on the crystal's structure and ground state.", "In a crystal of molecules, the gap in r²SCAN+rVV10 was typically 35 to 45% narrower than by G₀W₀ in our tests."], "caution": "The crystal's structure or ground state is in some doubt; see the notes after the results.", "structure": {"cell": {"a": 5.796, "b": 7.73, "c": 12.692, "alpha": 91.5, "beta": 83.13, "gamma": 78.4}, "sites": [["C", "2i", 0.0332, 0.0171, 0.2734], ["C", "2i", -0.0316, 0.4845, 0.2898], ["C", "2i", 0.0852, 0.9281, 0.3639], ["C", "2i", 0.1722, 0.1303, 0.0991], ["C", "2i", 0.2151, 0.0379, 0.1948], ["C", "2i", 0.1642, 0.4123, 0.3397], ["C", "2i", 0.2134, 0.5724, 0.158], ["C", "2i", 0.248, 0.6684, 0.0585], ["C", "2i", 0.3214, 0.8618, 0.3762], ["C", "2i", 0.4512, 0.97, 0.2094], ["C", "2i", 0.4102, 0.4955, 0.2066], ["C", "2i", 0.5051, 0.8814, 0.2995], ["H", "2i", 0.1096, 0.302, 0.9448], ["H", "2i", 0.0557, 0.087, 0.575], ["H", "2i", 0.2101, 0.5238, 0.6763], ["H", "2i", 0.1492, 0.9249, 0.7357], ["H", "2i", 0.1416, 0.3487, 0.4144], ["H", "2i", 0.3291, 0.1523, 0.0488], ["H", "2i", 0.3127, 0.1724, 0.69], ["H", "2i", 0.412, 0.5004, 0.8295], ["H", "2i", 0.4071, 0.0106, 0.8505], ["O", "2i", 0.4425, 0.6951, 0.0222], ["N", "2i", -0.0073, 0.5654, 0.1991], ["N", "2i", 0.0384, 0.8131, 0.9251], ["N", "2i", 0.0434, 0.7232, 0.0156], ["N", "2i", 0.3854, 0.4163, 0.2981], ["Br", "2i", 0.3984, 0.7467, 0.5013]], "relaxed_in": "r²SCAN+rVV10", "starting_structure": "a measured one from the Crystallography Open Database"}, "values": {"mean_charges_e": {"C": 0.36, "H": 0.13, "O": -1.23, "N": -1.05, "Br": -0.07}, "charges_of_unlike_sites_e": {"C1": -0.03, "C2": 0.56, "C3": 0.0, "C4": 0.64, "C5": 0.0, "C6": 0.56, "C7": 0.56, "C8": 1.54, "C9": -0.13, "C10": -0.02, "C11": 0.59, "C12": 0.01, "H1": 0.47, "H2": 0.07, "H3": 0.1, "H4": 0.09, "H5": 0.08, "H6": 0.12, "H7": 0.08, "H8": 0.12, "H9": 0.08, "N1": -1.29, "N2": -0.77, "N3": -0.88, "N4": -1.27}, "mean_basin_volumes_Å3": {"C": 9.5, "H": 5.8, "O": 16.8, "N": 14.6, "Br": 34.7}}, "ground_state": {"method": "r²SCAN+rVV10", "program": "our DFT code", "energy_above_hull_meV_per_atom": 319, "magnetic_order": "none"}, "notes_on_the_results": {"notes": ["The remaining notes are on the crystal's structure and ground state.", "The crystal's relaxation moved far from the starting structure.", "Its volume ends 7% smaller and its cell's c ends 10% shorter than in the measured structure from which it began. The calculation leaves out thermal and zero-point expansion."]}, "run_times": {"this_property": ["Our DFT code, r²SCAN+rVV10 single point with Bader charges (54 atoms, 80 k-points): 28 s on 16 vCPUs (Intel Xeon)."]}}